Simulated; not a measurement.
{"formula": "RbAcVS4", "space_group": "P2_1/m", "property": "magnetic ordering temperature, exchange couplings and magnons", "method": {"name": "r²SCAN+rVV10 fit to collinear orders' energies, with a classical Monte Carlo", "program": "The DFT code and UppASD 6.0.2", "known_error": "On insulators in our tests, it came within a quarter of the measured ordering temperature for 8 of 17, and was mostly too high."}, "notes": ["These values belong to the calculated collinear order, which may well not be the real one, and another order would have others.", "The couplings are from the energies of collinear orders, with the relaxed crystal held. 17 runs were made, in cells of up to 28 atoms. The k-meshes have 27 to 54 points.", "The Curie–Weiss temperature is much rougher than an ordering temperature, and can have the wrong sign where couplings compete.", "A coupling's neighbours are the number of such pairs that an atom of its first site has, on average.", "With the same couplings, quantum spins S would have mean-field and Curie–Weiss temperatures (S + 1)/S times as large as these classical ones.", "The values leave out spin–orbit coupling.", "The remaining notes are on the crystal's structure and ground state.", "r²SCAN+rVV10 can choose the wrong magnetic order, or give one to a crystal that really has none."], "caution": "Some of these results are doubtful; see the notes after them.", "values": {"neel_temperature_K": null, "mean_field_temperature_K": null, "curie_weiss_temperature_K": 8.7, "model_keeps_the_order": null, "magnon_bandwidth_meV": null, "mean_spins_with_what_they_induce_μB": {"V": 1.0}, "chief_couplings": [{"pair": "V–V", "distance_Å": 5.44, "neighbours": 2, "spins": "half opposed", "J_meV": 0.44}, {"pair": "V–V", "distance_Å": 6.45, "neighbours": 2, "spins": "half opposed", "J_meV": -0.11}, {"pair": "V–V", "distance_Å": 6.7, "neighbours": 2, "spins": "opposed", "J_meV": -0.78}, {"pair": "V–V", "distance_Å": 6.89, "neighbours": 2, "spins": "parallel", "J_meV": 1.58}]}, "structure": {"cell": {"a": 6.892, "b": 6.702, "c": 8.973, "beta": 107.87}, "sites": [["Rb", "2e", 0.2278, 0.25, 0.4356], ["Ac", "2e", 0.2668, 0.25, 0.9481], ["V", "2e", 0.7165, 0.25, 0.8146], ["S", "2e", 0.8902, 0.25, 0.0654], ["S", "2e", 0.8995, 0.25, 0.6554], ["S", "4f", 0.5009, 0.0016, 0.2241]], "relaxed_in": "r²SCAN+rVV10", "starting_structure": "a calculated one from the Alexandria database"}, "ground_state": {"method": "r²SCAN+rVV10", "program": "dft", "energy_above_hull_meV_per_atom": 53, "magnetic_order": "antiferromagnetic"}, "notes_on_the_results": {"notes": ["They are fitted to E = −Σ J e·e over pairs of unit vectors, so a positive J favours parallel spins. There are 7 couplings, out to 9.0 Å, which take in those of longer bonds. Of the couplings, 3 are too small to tell from none, and taken as none. The fit misses the energies by 0.08 meV per spin, where those energies span 5.3 meV per spin. So large a misfit could hide weak couplings that matter, so the results are rough.", "All of one atom's couplings add up to: V +4.72 meV. In such a sum each counts as positive where it favours this order. In the model, parallel spins lie 1.2 meV per spin above this order, with the structure held.", "Cooled in UppASD, the model ends in a spiral or canted state, 0.05 meV per spin below this order. That gain is 2.0% of the cooled state's energy. In that state the V–V pairs at 5.44 Å that are opposed in this order have a mean cosine of +0.18, and the V–V pairs at 5.44 Å that are parallel in this order have a mean cosine of +0.17. The gain is under twice what the fit misses its own energies by, so it doesn't show which state is really lower.", "In a classical Monte Carlo (UppASD) the cooled state orders at 8.6 K, against 19 K in mean field. Since that state isn't the collinear order that was calculated, neither of its temperatures is given as a value. In one direction its order has next to no stiffness, since its layers or chains are hardly coupled or since couplings cancel, and a lone layer or chain of such spins never quite orders. So the Monte Carlo's figure is only an estimate: the temperature at which the order spreads across the finite sample that was simulated, or across one of its layers. Whether and where the real crystal orders would depend on its anisotropy and on quantum fluctuations, which are left out.", "The remaining notes are on the crystal's structure and ground state.", "The ground state's band edges weren't searched for again with spin–orbit coupling, so its gap with that may be too wide.", "Calculated moments can open a gap as narrow as this crystal's in one that is really a metal, as r²SCAN's do in TaSe₂, though a real gap may also be wider."]}, "run_times": {"this_property": ["r²SCAN+rVV10 single point, 17 runs (spin-polarised): from 49 s (14 atoms, 54 k-points) to 4.3 min (28 atoms, 36 k-points) on 16 vCPUs (Intel Xeon), summing to 29 min.", "UppASD, classical Heisenberg Monte Carlo temperature scan with the model's ground state (4 spins and 16 couplings per cell, supercells of some thousands of spins): 46 s on 16 vCPUs (AMD EPYC).", "Together these used 8.0 vCPU-hours."]}}